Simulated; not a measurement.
{"formula": "Hf3N4", "space_group": "I-43d", "property": "relaxed structure and ground state", "method": {"name": "r²SCAN+D4", "program": "dft", "in_general": "The crystal is relaxed with density functional theory in a plane-wave PAW code, using r²SCAN+D4, with spin. That is r²SCAN, a meta-GGA functional, with the D4 correction for dispersion forces. DFT starts from a learned potential's guess (PET-MAD or PET-OMat) where that lies near the starting structure, and from the starting structure too where the guess goes far. A few collinear magnetic orders are tried wherever a moment survives, and the relaxation keeps the starting symmetry unless such an order lowers it. All this is at 0 K, for perfectly ordered crystals, without zero-point energy, spin–orbit coupling or a Hubbard U. D4 adds an attraction between pairs of atoms, whose strength goes by their elements, their numbers of neighbours and their estimated charges, and a term for triples. For many elements the pairs' strength can change abruptly with the number of neighbours, which put steps of up to 40 meV per atom in the energies of their measured crystals as we scaled the cells. Such steps turned up with Be, Na, Mg, K, Ca, Cr, Mn, Fe, Co, Ni, Rb, Sr, Tc, Ru, Pd, In, Sn, Cs, Ba, Eu, Re, Os, Tl and Pb, though seldom with some of them. Smaller ones, of up to about 7 meV per atom, also turned up with some of the other elements, most often Mo and W."}, "values": {"volume_Å3_per_atom": 10.7, "density_g_per_cm3": 13.11, "formation_energy_eV_per_atom": -1.863, "band_gap_eV": 1.35, "least_direct_gap_eV": 1.35, "magnetic_order": "none"}, "structure": {"cell": {"a": 6.692}, "sites": [["Hf", "12a", 0.375, 0, 0.25], ["N", "16c", 0.0653, 0.0653, 0.0653]], "relaxed_in": "r²SCAN+D4", "starting_structure": "a measured one from the Crystallography Open Database", "before_relaxation": {"space_group": "I-43d", "cell": {"a": 6.701}, "sites": [["Hf", "12a", 0.375, 0, 0.25], ["N", "16c", 0.063, 0.063, 0.063]]}}, "measured": ["Measured at an unlisted temperature: a = 6.701 Å (Zerr et al., Nature Materials, 2003; COD 1533300). That crystal was made under high pressure. The relaxed volume is 0.4% smaller. In the measured cell, the relaxed fractional coordinates put every atom within 0.03 Å of its measured place."], "notes_on_the_results": {"notes": ["Relaxed Hf₃N₄: space group I-43d, 14 atoms in the primitive cell, 10.70 Å³ per atom, 13.11 g/cm³", "Neighbours: Hf has 8 N (4 at 2.19 and 4 at 2.45 Å) and 12 Hf (8 at 3.13 and 4 at 3.74 Å). N has 6 Hf (3 at 2.19 and 3 at 2.45 Å).", "Formation energy: −1.863 eV per atom, from hcp Hf (space group P6_3/mmc) and N₂ molecules.", "Magnetism: no moments survive from a start with parallel spins.", "Band gap (r²SCAN+D4): 1.35 eV, direct, at Γ."]}, "run_times": {"this_calculation": ["r²SCAN+D4 single point, 2 runs (14 atoms): 8 s (4×4×4 k-mesh, spin-polarised) and 8 s (7×7×7 k-mesh) on 4 vCPUs.", "r²SCAN+D4 relaxation (14 atoms, 4×4×4 k-mesh, 5 steps): 8 s on 4 vCPUs (Intel Xeon).", "r²SCAN+D4 single point with band energies, 2 runs (14 atoms, 4×4×4 k-mesh): 8 s (bands at 2 k-points) and 10 s (bands at 32 k-points) on 4 vCPUs.", "Together these used 2.8 vCPU-minutes."]}}